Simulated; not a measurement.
{"formula": "LiMg2InSe4", "space_group": "Pmn2_1", "property": "point defect", "of": {"defect": "Mg on Li's site"}, "method": {"name": "r²SCAN+rVV10 supercell at one k-point, searched from several starting structures in PBEsol, corrected for its size, and set against HSE06's band edges", "program": "VASP 6.6.1, with our DFT code for the band edges and the permittivity, and pydefect 0.10.1 for the correction"}, "notes": ["Charges from +1 to −3 were calculated, in a supercell of 48 atoms whose images lie 9.9 Å apart. There, at one mean-value k-point, away from Γ, VASP relaxed 19 defect structures with PBEsol, and then, with r²SCAN+rVV10, the best at each charge that the defect held. A relaxation stops, often at its first step in the second functional, once it is predicted to gain under 4 meV more in the first or 8 meV in the second, and that gain is counted. One that runs out of steps may have up to 50 meV left. The size correction (after Kumagai and Oba) uses a static permittivity of 7.0 to 7.6 by axis.", "Only the nearest neighbours are listed, so longer bonds may be left out.", "The remaining notes are on the crystal's structure and ground state.", "The gap in r²SCAN+rVV10 is typically 20 to 30% too narrow, by our tests."], "caution": "Some of these results are doubtful; see the notes after them.", "structure": {"cell": {"a": 8.431, "b": 7.248, "c": 6.813}, "sites": [["Li", "2a", 0, 0.1624, 0], ["Mg", "4b", 0.2486, 0.3324, 0.4988], ["In", "2a", 0, 0.8309, 0.4977], ["Se", "2a", 0, 0.1668, 0.6269], ["Se", "2a", 0, 0.8313, 0.1171], ["Se", "4b", 0.246, 0.3326, 0.1211]], "relaxed_in": "r²SCAN+rVV10", "starting_structure": "a calculated one from the Alexandria database"}, "values": {"stable_charges": null, "transition_levels": null, "formation_energy_with_fermi_level_at_valence_band_top_eV": null, "formation_energy_with_fermi_level_in_mid_gap_eV": null}, "ground_state": {"method": "r²SCAN+rVV10", "program": "our DFT code", "energy_above_hull_meV_per_atom": 13, "magnetic_order": "none"}, "notes_on_the_results": {"notes": ["The band edges are HSE06's, by our DFT code, 3.1 eV apart. Aligned by the mean electrostatic potential, HSE06's valence-band top lies 0.32 eV below r²SCAN+rVV10's, and its conduction-band bottom 0.15 eV above r²SCAN+rVV10's, whose gap is 2.64 eV with the supercell's settings. Unless it is said below, a deep level stays put while those edges move, so its depth changes by that edge's shift.", "The defect's levels aren't settled, since at a charge of −3 the whole cell rearranged. Started from the same rearrangement, the perfect supercell gains nothing that matters in PBEsol, so the rearrangement is the defect's own, and reaches too far for this cell.", "The study goes on without counting those runs of the defect, so none of the numbers below is settled. As the Fermi level rises through the gap, the defect's charge goes from +1 to 0. (+1/0) lies 2.68 eV above the valence-band top and 0.42 eV below the conduction-band bottom: its electron traps itself on a single In (one with 4 Se neighbours). That comes from the closed shell's own orbital, counted from the band edge, which avoids the self-interaction that spreads such a carrier. This level moves with that edge, so HSE06's shift is no part of its depth. In our tests an electron that spreads this far over its neighbours came out up to 1 eV deeper than in HSE06, where that charge often wasn't stable.", "At a charge of +1, it has 4 Se at 2.59 Å, where Li had 4 Se at 2.54 Å. At a charge of 0 the defect has the trapped electron. 39% of its orbital is on one In, with 50% in all on four Se nearby. The In's 4 bonds to Se, of 2.57 to 2.63 Å, lengthen by between 0.16 and 0.19 Å.", "Formation energy, not settled: −0.11 eV with the Fermi level in mid-gap (−1.67 eV at the valence-band top and 1.02 eV at the conduction-band bottom), under the conditions of growth that favour the defect most, with chemical potentials, counted from the elements at 0 K, of −1.64 eV for Mg and −1.49 eV for Li, in equilibrium with solid MgSe from the Materials Project, solid LiInSe₂ from the Materials Project and solid InSe from the Materials Project. Under the conditions that favour it least, it costs 0.64 eV more. Where the energy is below zero, the defect would form until it had moved the Fermi level. These energies put the crystal 13 meV per atom above its competing phases of other formulas, which is within the functional's error, so it is taken as level with them, which narrows the chemical potentials' range or fixes them.", "At a charge of 0 the defect can capture a hole from the valence-band top, which frees 2.68 eV. Its luminescence isn't settled, since its levels aren't, so these numbers are only for information. The atoms then move, by 3.6 amu^½ Å in mass-weighted distance, and give 0.65 eV to phonons, so the emission peaks at 2.04 eV. Of that relaxation, 0.11 eV is the correction for the cell's size, mostly for the ions' polarisation beyond it. The motion and its forces are only those within the cell. By the forces that set off that motion, the phonons' mean energy is 24 meV, and so the Huang–Rhys factor is 27. That makes the band 0.29 eV wide at half its height in the cold, and 0.45 eV at 300 K. The two states' parabolas cross 1.6 eV up, which is the classical barrier to capture without light. Any error in HSE06's gap passes into these energies.", "At a charge of −3 at least one starting structure didn't settle, or rearranged the whole cell, and is left out.", "These further numbers aren't settled. Another state at a charge of −3 isn't counted, since the whole cell rearranged. If it is counted, then by r²SCAN+rVV10's own states, at +1, 0, −1, −2 and −3, without the trapped one, the uncounted state at a charge of −3 misses being stable by 0.74 eV."], "on_the_method": {"known_error": "This sort of defect wasn't checked systematically, but donors' levels deeper than 0.1 eV were 0.4 eV from measured ones on average, and anion vacancies' 0.6 eV; formation energies were 0.5 eV off for Schottky and Frenkel pairs, nearly all in halides, and a like calculation of neutral oxygen vacancies was 0.8 eV off."}}, "run_times": {"this_property": ["Our DFT code, r²SCAN single point, 2 runs (16 atoms): 16 s (24 k-points) and 33 s (96 k-points) on 4 vCPUs (Intel Xeon).", "Our DFT code, r²SCAN single point with band energies (16 atoms, 24 k-points, bands at 54 k-points): 28 s on 16 vCPUs (Intel Xeon).", "Our DFT code, r²SCAN single point with band energies, 2 runs (16 atoms, bands at 4 k-points): 20 s (24 k-points) and 26 s (54 k-points) on 4 vCPUs (Intel Xeon).", "Our DFT code, HSE06 single point with band energies (16 atoms, 36 k-points, bands at 2 k-points): 3.5 min on 16 vCPUs (Intel Xeon).", "Our DFT code, r²SCAN DFPT Γ-point phonons, permittivity and Born charges with their ground state (16 atoms, 36 k-points, further k-points of its own for the field's response): 2.1 min on 16 vCPUs (Intel Xeon).", "pydefect, finite-size charge corrections, 27 runs: 2 to 3 s each on 4 vCPUs, summing to 72 s.", "Its runs, timed or not, include those on the perfect crystal, and any on an element, but not those behind its hull of competing phases."]}}